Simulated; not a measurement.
{"formula": "Ag2Al2TeSe3", "space_group": "C2", "property": "point defect", "of": {"defect": "Fe on Al's site"}, "method": {"name": "HSE06 supercell at one k-point, with the atoms held where r²SCAN+rVV10 left them after a search in PBEsol, and corrected for its size", "program": "VASP 6.6.1, with our DFT code for the band gap and the permittivities, and pydefect 0.10.1 for the correction", "known_error": "Twelve levels of V to Ni in five semiconductors, none an oxide or halide, lay 0.2 eV too near the valence band on average and up to 0.75."}, "notes": ["Charges from +3 to −3 were calculated, in a supercell of 48 atoms whose images lie 11.1 Å apart. There, at one mean-value k-point, away from Γ, VASP relaxed 34 defect structures with PBEsol, and then, with r²SCAN+rVV10, the best at each charge that the defect held. A relaxation stops, often at its first step in the second functional, once it is predicted to gain under 4 meV more in the first or 8 meV in the second, and that gain is counted. One that runs out of steps may have up to 50 meV left. The size correction (after Kumagai and Oba) uses a static permittivity of 8.4 to 8.9 by axis.", "Where Fe has a partly filled d or f shell, its levels are less sure, since its structures and spins come from semilocal functionals, and a hybrid too can misplace such a shell.", "Only the nearest neighbours are listed, so longer bonds may be left out.", "The remaining notes are on the crystal's structure and ground state.", "r²SCAN+rVV10 puts Cu's and Ag's filled d levels too high, so such a compound's gap is typically 0.6 to 1.1 eV too narrow, and can close."], "values": {"host_band_gap_eV": 2.19, "stable_charges": [0, -1], "transition_levels": [{"charges": "0/-1", "above_valence_band_eV": 0.83, "below_conduction_band_eV": 1.37}]}, "structure": {"cell": {"a": 12.573, "b": 6.013, "c": 6.137, "beta": 117.71}, "sites": [["Ag", "4c", 0.133, 0, 0.873], ["Al", "4c", 0.129, 0.5251, 0.3892], ["Te", "2a", 0, 0.2886, 0], ["Se", "2b", 0, 0.7369, 0.5], ["Se", "4c", 0.2495, 0.2697, 0.7107]], "relaxed_in": "r²SCAN+rVV10", "starting_structure": "a calculated one from the Open Quantum Materials Database"}, "ground_state": {"method": "r²SCAN+rVV10", "program": "our DFT code", "energy_above_hull_meV_per_atom": 29, "magnetic_order": "none"}, "notes_on_the_results": {"notes": ["VASP then ran HSE06 on three of the defect's structures and on the perfect cell, with the atoms held. Those are the states that were stable in r²SCAN or might become so, with any other spin that lay lowest in PBEsol but that neither of the two could hold, and the hybrid hasn't tested any other charge. The valence-band top is the perfect cell's highest level, moved by r²SCAN's step from its k-point to the true top, and the gap of 2.2 eV is HSE06's by our DFT code. These values leave out spin–orbit coupling, which narrows the ground state's gap by 0.06 eV.", "As the Fermi level rises through the gap, the defect's charge goes from 0 to −1. (0/−1) lies 0.83 eV above the valence-band top and 1.37 eV below the conduction-band bottom. No positive state was found to be stable in the gap (though the crossing (+1/0) lies only 0.10 eV inside the valence band).", "Counting from the valence-band top, the study from r²SCAN+rVV10's energies, in the same gap, has (0/−1) at 1.31 eV.", "At a charge of −1, with four unpaired electrons and 95% of the atoms' spin on one Fe, it has 3 Se at 2.43 Å and 1 Te at 2.62 Å, where Al had 3 Se at 2.40 Å and 1 Te at 2.60 Å. At a charge of 0, with five unpaired electrons and 85% of the atoms' spin on one Fe, it has 3 Se at 2.40 Å and 1 Te at 2.59 Å, where Al had 3 Se at 2.40 Å and 1 Te at 2.60 Å."]}, "run_times": {"this_property": ["Our DFT code, r²SCAN single point, 2 runs (8 atoms): 8 s (50 k-points) and 30 s (200 k-points) on 4 vCPUs.", "Our DFT code, r²SCAN single point with band energies, 2 runs (8 atoms, 50 k-points): 9 s (bands at 5 k-points) and 18 s (bands at 106 k-points) on 4 vCPUs (AMD EPYC).", "Our DFT code, HSE06 single point with band energies (8 atoms, 50 k-points, bands at 3 k-points): 92 s on 16 vCPUs (AMD EPYC).", "Our DFT code, r²SCAN single point with band energies (8 atoms, 5×5×5 k-mesh, bands at 4 k-points): 18 s on 4 vCPUs (AMD EPYC).", "Our DFT code, r²SCAN DFPT Γ-point phonons, permittivity and Born charges with their ground state (8 atoms, 75 k-points, 7×7×7 k-mesh for the density and further k-points of its own for the field's response): 78 s on 16 vCPUs (AMD EPYC).", "pydefect, finite-size charge corrections, 41 runs: 2 to 4 s each on 4 vCPUs (AMD EPYC), summing to 1.8 min.", "Its runs, timed or not, include those on the perfect crystal, and the semilocal search for the defect's structures."]}}